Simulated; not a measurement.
{"formula": "LaMg5Ag4", "space_group": "P4/mmm", "property": "relaxed structure and formation energy", "method": {"name": "r²SCAN", "program": "dft", "known_error": "On alloys and other crystals with few anions or none in our tests, it missed measured formation enthalpies by 0.05 eV per atom and volumes by 1.5% on average. Its competing phases and elements may have used any of our builds. Put on one zero, their energies agreed within 0.13 meV per atom in nine of ten, but about one magnetic run in fifty ended in another state."}, "notes": ["A learned potential took the relaxation's first steps, and DFT finished it. No distortion of lower symmetry was looked for, except any that an order of spins or orbitals brings, so the crystal may be unstable against one.", "The hull is built from a list of measured and predicted phases of these elements, in the same method. Most of those were relaxed by a learned potential and then loosely by DFT, which in a few left the potential's cell as it was.", "In our tests the cohesive energies of 22 transition metals missed by 0.4 eV per atom on average, and a compound carries its elements' errors in proportion.", "The states at the Fermi level are averaged over about 0.1 eV.", "A label such as Mg1 counts that element's sites, in the structure's order.", "The formation energy is relative to double hcp La, hcp Mg and fcc Ag.", "Our list of phases has no other structure of this formula, so none was compared."], "structure": {"cell": {"a": 3.322, "c": 18.487}, "sites": [["La", "1a", 0, 0, 0], ["Mg", "1d", 0.5, 0.5, 0.5], ["Mg", "2h", 0.5, 0.5, 0.1446], ["Mg", "2h", 0.5, 0.5, 0.3221], ["Ag", "2g", 0, 0, 0.2326], ["Ag", "2g", 0, 0, 0.4116]], "relaxed_in": "r²SCAN", "before_relaxation": {"source": "a calculated one from the Alexandria database", "space_group": "P4/mmm", "cell": {"a": 3.393, "c": 18.102}, "sites": [["La", "1a", 0, 0, 0], ["Mg", "1d", 0.5, 0.5, 0.5], ["Mg", "2h", 0.5, 0.5, 0.1426], ["Mg", "2h", 0.5, 0.5, 0.3203], ["Ag", "2g", 0, 0, 0.2301], ["Ag", "2g", 0, 0, 0.4104]]}}, "values": {"formation_energy_eV_per_atom": -0.179, "energy_above_hull_meV_per_atom": 44, "cohesive_energy_eV_per_atom": 2.58, "band_gap_eV": 0.0, "states_at_fermi_level_per_eV_per_atom": 0.49, "unenhanced_sommerfeld_coefficient_mJ_per_K2_per_mol_of_atoms": 1.16, "density_g_per_cm3": 5.63, "volume_Å3_per_atom": 20.41, "magnetic_order": "none", "dimensions_of_bonding": 3, "is_polar": false, "nearest_neighbours_Å": {"Mg–Ag": 2.86, "La–La": 3.32}, "neighbours": {"La": "4 La at 3.32 Å and 8 Mg at 3.56 Å [cuboctahedron]", "Mg1": "8 Ag at 2.86 Å and 6 Mg (2 at 3.29 and 4 at 3.32 Å)", "Mg2": "4 Ag at 2.86 Å, 5 Mg (1 at 3.28 and 4 at 3.32 Å) and 4 La at 3.56 Å", "Mg3": "8 Ag at 2.87 Å and 6 Mg (1 at 3.28, 1 at 3.29 and 4 at 3.32 Å)", "Ag1": "8 Mg (4 at 2.86 and 4 at 2.87 Å) and 5 Ag (1 at 3.31 and 4 at 3.32 Å)", "Ag2": "8 Mg (4 at 2.86 and 4 at 2.87 Å) and 6 Ag (1 at 3.27, 1 at 3.31 and 4 at 3.32 Å)"}, "lowest_mixture_of_other_formulas": [{"formula": "LaMg4Ag2", "space_group": "P4_2/mnm", "share_of_atoms": 0.525, "formation_energy_eV_per_atom": -0.213, "structure_is_from": "Alexandria"}, {"formula": "MgAg", "space_group": "Pm-3m", "share_of_atoms": 0.3, "formation_energy_eV_per_atom": -0.211, "structure_is_from": "the Materials Project"}, {"formula": "LaMg2Ag4", "space_group": "I4/mmm", "share_of_atoms": 0.175, "formation_energy_eV_per_atom": -0.273, "structure_is_from": "OQMD"}], "energy_above_that_mixture_meV_per_atom": 44}, "notes_on_the_results": {"notes": ["Weak moments appear on a coarse mesh of k-points, but not on the finest."]}, "run_times": {"relaxation_and_ground_state": ["The learned potential PET-MAD, first guess at the structure, which DFT may not use (10 atoms): 14 s on 4 vCPUs (AMD EPYC).", "r²SCAN single point, 9 runs: from 10 s (10 atoms, 162 k-points, light settings) to 28 s (20 atoms, 81 k-points, spin-polarised, light settings) on 4 vCPUs (AMD EPYC), summing to 3.0 min.", "r²SCAN single point, 8 runs (spin-polarised): from 13 s (20 atoms, 98 k-points, light settings) to 67 s (20 atoms, 242 k-points) on 16 vCPUs (AMD EPYC), summing to 3.7 min.", "r²SCAN relaxation, 4 runs: from 13 s (10 atoms, 196 k-points, spin-polarised, 5 steps) to 22 s (20 atoms, 242 k-points, 4 steps) on 16 vCPUs (AMD EPYC), summing to 65 s.", "r²SCAN single point, 2 runs (20 atoms, 242 k-points, spin-polarised): 6.0 to 24 min each on 16 vCPUs (AMD EPYC).", "r²SCAN relaxation (20 atoms, 242 k-points, 4 steps): 10 min on 16 vCPUs (AMD EPYC).", "r²SCAN single point with band energies (10 atoms, 288 k-points, bands at 126 k-points): 9 s on 16 vCPUs (AMD EPYC).", "Together these used 12 vCPU-hours."]}}